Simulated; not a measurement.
{"material": "amorphous LaAlO₃", "defect": "Bi in place of La", "method": "These results are calculated by density functional theory, in the hybrid HSE06 unless a key names another functional. The film is modelled by 6 periodic cells, with no surface, which were chosen from 8 for a low energy and a wide gap. First the learned potential PET-MAD-S 1.6 quenched them from the melt at about 60 K/ps, with springs to keep hot anions from pairing. r²SCAN then aged each by keeping whichever of over 100 local disturbances lowered it, and r²SCAN+rVV10 relaxed it to zero stress. Plain r²SCAN then relaxed its atoms once more. Each site is a random La atom of a cell. The film only relaxes about the defect, and isn't melted or annealed with it, so an impurity that was there during growth may be bonded otherwise. Our plane-wave PAW DFT code relaxed each charge at fixed volume and spin, first in r²SCAN (500 eV) from distorted starts and from the neighbouring charges' structures, and then in HSE06 (450 eV) from the best of those, and at some sites also from the bond that two holes make in the cell with nothing added, at the k-point (¼, ¼, ¼), with Γ too for the band edges. Spin–orbit coupling and zero-point motion are left out. Charged cells have Kumagai and Oba's correction, and vertical levels that of Gake et al., both in our own code, with the film's dielectric constants from perturbation theory in r²SCAN, at Γ in one to three of its cells. A carrier that is trapped away from the defect gets a point charge of its own, even in a neutral cell. Where such a neutral has one pair and no spin, the defect's point charge is shifted by the dipole of the ions' moves. With a distant carrier the correction is rough, and can be off by more than the error stated below.", "known_error": "In our tests, mostly on vacancies, H and main-group guests in oxides and nitrides, a site's thermodynamic level in HSE06 moved by 0.05 eV in VASP at the same structures (root mean square), by 0.2 in a cell four times as large, and by 0.2 with 60% more starts, which moved a mean of six sites by 0.1. Most hardly moved, and a few by 1 eV or more. Those starts moved HSE06's vertical levels by 0.4 eV, and formation energies in both HSE06 and r²SCAN by 0.2, apart from two sites in Si₃N₄. Where we compared them, HSE06's gaps of such cells lay from about 1.5 eV under measured ones (SiO₂ and AlN) to about 1 over (Nb₂O₅), so whether a level near an edge is in a real film's gap isn't settled.", "check_against_measurements": "In HSE06, eleven vertical levels in amorphous oxides were 0.9 eV from measured absorption, photoemission and detrapping energies (root mean square), which misses our bar of 0.6, though an absorption also has the attraction that these leave out. The error in a change was 1.2 eV, against 2.1 for predicting none. HSE06's thermodynamic levels in two silicate glasses failed against redox potentials in melts: under 80% of pairs were in order, and changes were worse than predicting none. A melt compensates each charge and these cells don't, and the errors follow the defect's charge, by about 1 eV for each unit.", "definitions": "A level is the Fermi level at which two relaxed charges are equal in energy, whatever barrier lies between them. A vertical level keeps the atoms of its first charge, and has no attraction between electron and hole. Each method's edges are its own highest filled and lowest empty levels of the same cell with nothing added. They can be tail states, and they and the film's own traps can lie on the miscoordinated atoms that a fast quench leaves. U is the level at which a charge gains an electron less that at which it loses one. It is given only at sites where every carrier is on or beside the defect, and the spin on the Bi changes in both steps with no bond between anions made or broken, so its mean needn't be the difference of the mean levels. A carrier counts as spread if under about half of it lies in a sphere of 15 atoms' volume. So small a cell can't hold a shallow, hydrogen-like state. A state with no unpaired electron is spin-restricted. Each method has its own state of each charge, which is the lowest that it found before any correction, except that one with a spread carrier has to be 0.7 eV lower to count, and one with a carrier trapped elsewhere 0.5 eV. Charges that weren't tried can be lower, as the film itself can trap further carriers. A bond is any contact within 0.45 Å of the covalent radii's sum that no third atom bridges at over 80°. But two cations, or two anions, that have two N or O neighbours in common count as bonded only if they share a filled orbital near the gap. Formation energies have the Fermi level at the method's own valence edge, and exchange atoms with rhombohedral Bi and double hcp La. They leave out what the glass itself gained, where undoing the defect shows a gain. If the Bi held all the change, its formal valence would be the charge plus 3. An atom's spin or share is that in its Voronoi cell. Where a state lists contacts between the film's cations, two that have an N or O neighbour in common appear only if they share a filled orbital near the gap. A real bond can be missing from that list.", "charges_tried": ["+2", "+1", "0", "−1"], "site": "3 of 6", "place_angstrom": [2.5, 2.06, 3.14], "bonds_of_the_La_that_was_there_in_r2scan": "O at 2.40, O at 2.41, O at 2.42, O at 2.43, O at 2.46, O at 2.55, O at 2.75 Å", "the_host_cells_atoms_by_number_of_bonds_in_r2scan": {"Al": {"4": 19, "5": 2}, "La": {"6": 5, "7": 14, "8": 1, "9": 1}, "O": {"3": 23, "4": 38, "5": 2}}, "structure_before_relaxing_made_from_the_r2scan_host": {"lattice_angstrom": [[11.332, 0.289, -0.009], [0.288, 11.696, -0.043], [-0.014, -0.048, 11.391]], "positions_angstrom": {"Al1": [4.22, 6.89, 7.41], "Al2": [6.36, 9.76, 7.39], "Al3": [9.14, 10.61, 2.64], "Al4": [6.61, 5.69, 11.42], "Al5": [6.02, 2.15, 4.17], "Al6": [5.39, 3.03, 1.18], "Al7": [9.27, 9.07, 5.25], "Al8": [6.73, 0.78, 8.24], "Al9": [10.69, 9.24, 0.41], "Al10": [2.46, 10.74, 2.76], "Al11": [7.41, 11.11, 5.25], "Al12": [1.83, 2.21, 9.28], "Al13": [9.64, 5.77, 4.71], "Al14": [2.27, 3.76, 0.57], "Al15": [2.52, 9.67, 0.08], "Al16": [8.37, 2.14, 6.21], "Al17": [7.69, 10.4, 10.29], "Al18": [0.33, 8.42, 3.4], "Al19": [1.83, 5.72, 2.81], "Al20": [10.42, 1.6, 8.35], "Al21": [4.08, 7.48, 1.73], "La22": [7.16, 7.53, 2.71], "La23": [0.74, 7.24, 6.71], "La24": [10.28, 5.28, 1.05], "La25": [4.07, 8.84, 4.82], "La26": [1.41, 10.44, 8.62], "La27": [11.18, 1.09, 0.65], "La28": [5.16, 8.24, 10.09], "La29": [1.58, 6.44, 10.12], "La30": [5.7, 11.02, 2.06], "La31": [7.32, 6.85, 6.57], "La32": [8.86, 7.44, 9.9], "La33": [4.57, 4.0, 8.62], "La34": [3.71, 0.55, 6.22], "La35": [1.33, 3.65, 6.16], "La36": [4.19, 0.34, 10.24], "La37": [10.05, 4.83, 7.87], "La38": [11.36, 0.13, 5.2], "La39": [4.44, 5.01, 4.81], "La40": [8.19, 2.7, 10.36], "La41": [8.75, 2.63, 3.09], "O42": [0.9, 5.41, 8.15], "O43": [11.14, 5.66, 5.6], "O44": [5.4, 5.62, 7.05], "O45": [6.68, 6.4, 9.81], "O46": [0.99, 8.23, 8.74], "O47": [1.59, 5.32, 1.06], "O48": [2.4, 3.65, 10.2], "O49": [7.17, 2.9, 5.22], "O50": [5.68, 11.31, 8.11], "O51": [2.44, 10.52, 6.48], "O52": [1.12, 2.66, 1.25], "O53": [5.78, 10.42, 5.69], "O54": [2.11, 4.34, 3.9], "O55": [7.66, 9.73, 2.36], "O56": [4.38, 2.38, 4.61], "O57": [1.89, 9.23, 3.41], "O58": [7.91, 9.44, 6.34], "O59": [3.21, 10.84, 1.17], "O60": [9.77, 1.91, 5.15], "O61": [5.22, 8.37, 7.45], "O62": [3.37, 9.92, 9.95], "O63": [4.96, 8.77, 2.56], "O64": [3.75, 3.53, 1.46], "O65": [8.91, 7.47, 4.58], "O66": [0.89, 0.22, 2.89], "O67": [9.0, 2.55, 7.82], "O68": [10.5, 9.46, 2.22], "O69": [1.67, 1.52, 5.32], "O70": [3.71, 6.55, 9.04], "O71": [6.22, 3.98, 11.37], "O72": [3.38, 6.54, 3.02], "O73": [3.4, 4.09, 6.66], "O74": [10.83, 7.5, 11.33], "O75": [9.23, 0.47, 2.06], "O76": [9.17, 9.74, -0.37], "O77": [10.13, 1.41, 10.04], "O78": [1.7, 0.75, 10.23], "O79": [11.07, 11.86, 7.42], "O80": [11.04, 9.12, 5.07], "O81": [8.59, 5.1, 5.97], "O82": [5.89, 6.99, 4.61], "O83": [8.08, 6.33, 0.85], "O84": [9.42, 4.93, 10.08], "O85": [7.49, 0.6, 6.64], "O86": [9.46, 3.07, 0.93], "O87": [0.76, 9.86, 11.37], "O88": [0.43, 2.48, 8.23], "O89": [7.25, 9.23, 8.97], "O90": [6.58, 0.5, 3.95], "O91": [6.18, 2.37, 8.69], "O92": [3.1, 7.04, 6.08], "O93": [3.8, 11.29, 3.76], "O94": [7.56, 0.32, 9.71], "O95": [3.06, 8.03, 0.41], "O96": [5.42, 6.73, 0.87], "O97": [9.02, 10.65, 4.44], "O98": [5.25, 1.35, 0.69], "O99": [0.45, 6.73, 3.13], "O100": [9.46, 4.92, 3.2], "O101": [3.29, 1.79, 8.36], "O102": [9.52, 7.13, 7.76], "O103": [6.15, 10.3, -0.23], "O104": [6.32, 3.06, 2.68], "Bi105": [2.5, 2.06, 3.14]}}, "gap_in_hse06_ev": 5.32, "gap_in_r2scan_ev": 4.25, "levels": [{"charges": "+2/+1", "above_valence_edge_in_hse06_ev": 1.75, "below_conduction_edge_in_hse06_ev": 3.57, "above_valence_edge_in_r2scan_ev": 0.77, "notes_on_hse06": ["Here a carrier lies mainly on the film's atoms beyond the defect's first neighbours at charge +2, in a trap that the film has anyway or that the defect made."]}, {"charges": "+1/0", "above_valence_edge_in_hse06_ev": 0.72, "below_conduction_edge_in_hse06_ev": 4.61, "above_valence_edge_in_r2scan_ev": 0.12}, {"charges": "0/−1", "above_valence_edge_in_hse06_ev": 4.17, "below_conduction_edge_in_hse06_ev": 1.16, "above_valence_edge_in_r2scan_ev": 3.41}, {"charges": "+2/0", "above_valence_edge_in_hse06_ev": 1.23, "below_conduction_edge_in_hse06_ev": 4.09, "above_valence_edge_in_r2scan_ev": 0.44, "notes_on_hse06": ["Here a carrier lies mainly on the film's atoms beyond the defect's first neighbours at charge +2, in a trap that the film has anyway or that the defect made."]}], "vertical_levels": [{"from_charge": "+1", "to_charge": "+2", "above_valence_edge_in_hse06_ev": -0.41, "below_conduction_edge_in_hse06_ev": 5.74, "notes_on_hse06": ["Here it lies within the valence band."]}, {"from_charge": "+1", "to_charge": "0", "above_valence_edge_in_hse06_ev": 1.84, "below_conduction_edge_in_hse06_ev": 3.48}, {"from_charge": "0", "to_charge": "+1", "above_valence_edge_in_hse06_ev": -0.23, "below_conduction_edge_in_hse06_ev": 5.55, "notes_on_hse06": ["Here it lies within the valence band."]}, {"from_charge": "0", "to_charge": "−1", "above_valence_edge_in_hse06_ev": 5.64, "below_conduction_edge_in_hse06_ev": -0.31, "notes_on_hse06": ["Here it lies within the conduction band."]}, {"from_charge": "−1", "to_charge": "0", "above_valence_edge_in_hse06_ev": 2.54, "below_conduction_edge_in_hse06_ev": 2.78}], "u_by_charge_in_hse06_ev": {"0": 3.45}, "states_in_hse06": [{"charge": "+2", "unpaired_electrons": 0, "carriers": "some trapped elsewhere in the film", "lowest_of_the_charges_tried_at_fermi_levels": "below 1.23 eV", "formation_energy_in_r2scan_ev": 5.21, "correction_included_in_hse06_ev": 0.43, "bonds_of_the_added_Bi": "O at 2.17, O at 2.32, O at 2.35, O at 2.38, O at 2.43 Å", "new_bonds_between_anions": ["O44–O73 at 1.44 Å"], "trapped_pairs": [{"what": "two holes, in a new bond", "mainly_on": [{"atom": "O44", "from_the_added_atom_angstrom": 5.8, "bonds": "O at 1.44, Al at 1.83, La at 2.48, La at 2.54 Å"}, {"atom": "O73", "from_the_added_atom_angstrom": 4.5, "bonds": "O at 1.44, La at 2.49, La at 2.54, La at 2.58 Å"}]}], "other_minima": [{"uncorrected_energy_over_this_in_hse06_ev": 0.74, "unpaired_electrons": 0, "carriers": "on or beside the defect"}, {"uncorrected_energy_over_this_in_hse06_ev": 0.92, "unpaired_electrons": 0, "carriers": "on or beside the defect"}, {"uncorrected_energy_over_this_in_hse06_ev": 1.14, "unpaired_electrons": 2}], "unpaired_electrons_tried_in_either_method": [0, 2], "starts": {"HSE06": 4, "r²SCAN": 15}, "largest_force_ev_per_angstrom": 0.046, "relaxed_positions_of_atoms_that_moved_over_0.15_angstrom": {"Al1": [4.05, 6.99, 7.4], "Al12": [1.91, 2.38, 9.15], "Al13": [9.81, 5.75, 4.66], "La22": [7.27, 7.62, 2.61], "La23": [0.58, 7.27, 6.71], "La31": [7.36, 6.78, 6.38], "La33": [4.74, 4.07, 8.87], "La35": [1.84, 3.89, 6.26], "La39": [4.69, 4.9, 3.98], "O42": [1.05, 5.38, 8.1], "O43": [11.27, 5.51, 5.63], "O44": [5.18, 5.61, 6.98], "O48": [2.54, 3.66, 10.29], "O64": [3.85, 3.79, 1.56], "O69": [1.66, 1.76, 5.27], "O73": [4.31, 4.58, 6.47], "O78": [1.96, 0.81, 9.9], "O82": [6.03, 6.75, 4.4], "O92": [2.92, 7.2, 6.13], "O101": [3.21, 2.45, 7.95], "O104": [6.24, 3.14, 2.77], "Bi105": [2.41, 2.12, 3.26]}}, {"charge": "+1", "unpaired_electrons": 1, "carriers": "on or beside the defect", "formation_energy_in_r2scan_ev": 5.97, "correction_included_in_hse06_ev": 0.1, "bonds_of_the_added_Bi": "O at 2.16, O at 2.17, O at 2.21, O at 2.25, O at 2.35, O at 2.56 Å", "atoms_with_most_spin": [{"atom": "Bi105", "spin": 0.21}, {"atom": "O56", "spin": 0.18, "from_the_added_atom_angstrom": 2.2, "bonds": "Al at 1.74, Bi at 2.25, La at 2.63, La at 2.70 Å"}, {"atom": "O52", "spin": 0.18, "from_the_added_atom_angstrom": 2.2, "bonds": "Al at 1.76, Bi at 2.21, La at 2.40 Å"}, {"atom": "O66", "spin": 0.15, "from_the_added_atom_angstrom": 2.3, "bonds": "Al at 1.75, Bi at 2.35, La at 2.55, La at 2.60 Å"}], "other_minima": [{"uncorrected_energy_over_this_in_hse06_ev": 0.48, "unpaired_electrons": 1}, {"uncorrected_energy_over_this_in_hse06_ev": 1.92, "unpaired_electrons": 1, "carriers": "some trapped elsewhere in the film"}], "unpaired_electrons_tried_in_either_method": [1], "starts": {"HSE06": 3, "r²SCAN": 16}, "largest_force_ev_per_angstrom": 0.029, "relaxed_positions_of_atoms_that_moved_over_0.15_angstrom": {"O51": [2.39, 10.67, 6.51], "O52": [1.25, 2.61, 1.41], "O56": [4.32, 2.38, 4.44], "O66": [1.01, 0.35, 2.94], "O69": [1.7, 1.63, 5.18], "Bi105": [2.43, 2.19, 3.23]}}, {"charge": "0", "unpaired_electrons": 0, "carriers": "on or beside the defect", "lowest_of_the_charges_tried_at_fermi_levels": "above 1.23 eV and below 4.17 eV", "formation_energy_in_r2scan_ev": 6.09, "bonds_of_the_added_Bi": "O at 2.24, O at 2.25, O at 2.33, O at 2.43, O at 2.50 Å", "unpaired_electrons_tried_in_either_method": [0, 2], "starts": {"HSE06": 1, "r²SCAN": 20}, "largest_force_ev_per_angstrom": 0.048}, {"charge": "−1", "unpaired_electrons": 1, "carriers": "on or beside the defect", "lowest_of_the_charges_tried_at_fermi_levels": "above 4.17 eV", "formation_energy_in_r2scan_ev": 9.5, "correction_included_in_hse06_ev": 0.11, "bonds_of_the_added_Bi": "O at 2.26, O at 2.29, O at 2.47, O at 2.56 Å", "atoms_with_most_spin": [{"atom": "Bi105", "spin": 0.54}], "unpaired_electrons_tried_in_either_method": [1], "starts": {"HSE06": 1, "r²SCAN": 15}, "largest_force_ev_per_angstrom": 0.034, "relaxed_positions_of_atoms_that_moved_over_0.15_angstrom": {"La35": [1.3, 3.56, 6.02], "O49": [7.3, 2.82, 5.16], "O54": [2.17, 4.53, 3.96], "O56": [4.45, 2.48, 4.86], "O64": [3.81, 3.69, 1.42], "O69": [1.72, 1.37, 5.42], "O73": [3.22, 4.25, 6.72], "O93": [3.84, 11.09, 3.85], "Bi105": [2.24, 2.11, 3.12]}}]}